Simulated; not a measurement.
{"formula": "Yb4As3", "space_group": "I-43d", "property": "surface energy and work function", "of": {"face": "(1 1 0)", "terminations": ["As, with YbAs at 0.73 Å beneath it as cut", "YbAs, with 2 Yb at 0.81 Å beneath it as cut"]}, "method": {"name": "r²SCAN+rVV10 on a slab", "program": "dft", "known_error": "In our r²SCAN tests on four faces of Fe and Ni, work functions were 0.25 to 1.0 eV too low, and Fe's mean surface energy matched measurement; other magnets' are untested."}, "notes": ["The slab was started in the crystal's magnetic order, and no other was tried at the face.", "Its f electrons can settle in other orbitals than the crystal's, which isn't checked directly. In our tests that moved a metal's surface energy by about 0.1 J/m², and made an oxide's far too high.", "The surface stress is rough: in our test on one face of a metal, it went from 0.8 to 1.9 N/m with the mesh and the thickness.", "The cut breaks 22.4 Yb–As (2.88 to 3.16 Å) and 7.5 Yb–Yb (3.38 Å) bonds per nm², for the two new faces together.", "The slab's two sides differ, so its energy and stress are their means, and any pair of numbers is in the order of the terminations.", "The slab is bare and stoichiometric. A learned potential (PET-OMat) chose its cut and starting positions, from which r²SCAN+rVV10 relaxed it, with its middle held. A reconstruction may have been missed, and no other thickness was tried.", "The values leave out spin–orbit coupling.", "The remaining notes are on the crystal's structure and ground state.", "r²SCAN binds trivalent Yb too weakly, by about 0.6 eV for each Yb atom beyond its usual error, and divalent YbCl₂ by 0.4, in our tests against measurement."], "caution": "The crystal's structure or ground state is in some doubt; see the notes after the results.", "values": {"mean_surface_energy_J_per_m2": 1.38, "work_function_eV": [4.45, 3.27], "mean_tensile_surface_stress_averaged_over_directions_N_per_m": 0.1, "outer_atoms_move_out_from_slab_middle_A": [{"As": -0.16}, {"As": -0.06, "Yb": -0.09}]}, "structure": {"cell": {"a": 8.698}, "sites": [["Yb", "16c", 0.0684, 0.0684, 0.0684], ["As", "12a", 0.375, 0, 0.25]], "relaxed_in": "r²SCAN+rVV10", "starting_structure": "a calculated one from the Materials Project", "slab": {"atoms": 28, "thickness_A": 12.3, "surface_cell": {"a": 7.53, "b": 7.53, "gamma": 109.5}}}, "ground_state": {"method": "r²SCAN+rVV10", "program": "dft", "energy_above_hull_meV_per_atom": 0, "magnetic_order": "ferromagnetic", "kind_of_order_is_decided_in_this_method": false}, "notes_on_the_results": {"notes": ["Another cut of this face gives 1.36 J/m², as the mean of its two sides.", "The remaining notes are on the crystal's structure and ground state.", "The magnetic order is undecided, since the lowest states are too close to rank with confidence. DFT often gives a metal weak moments that the real one lacks, so this one's may not be real.", "r²SCAN puts ytterbium's filled 4f states too high, which often closes a gap, and then makes its magnetic order unreliable. In that functional the crystal's electrons nearly fill whole bands, so the real one may well be a semiconductor.", "Spin–orbit coupling takes the ground state's density of states at the Fermi level from 2.07 to 5.44 per eV per atom. So large a change may come from a sharp peak, and is then unreliable.", "Spin–orbit coupling takes the ground state's largest spin moment from 0.24 to 0.13 μB.", "Its moment on Yb probably comes from its 4f states lying too high, since divalent Yb has none."]}, "run_times": {"this_property": ["The learned potential PET-OMat, first guess at the structure, which DFT may not use (14 atoms): 11 s on 4 vCPUs (AMD EPYC).", "The learned potential PET-OMat, screening and relaxations of candidate slabs, 4 runs (at most 96 atoms): from 52 s (1 face) to 1.7 min (8 faces) on 16 vCPUs (AMD EPYC), summing to 4.9 min.", "r²SCAN+rVV10 relaxation in a fixed cell, 4 runs (spin-polarised, cell with vacuum): from 6.9 min (28 atoms, 25 k-points, 7 steps) to 27 min (56 atoms, 15 k-points, 6 steps) on 16 vCPUs, summing to 60 min.", "r²SCAN+rVV10 relaxation in a fixed cell, 2 runs (84 atoms, spin-polarised, cell with vacuum, 6 steps): 39 min (15 k-points) and 44 min (10 k-points) on 32 vCPUs (Intel Xeon).", "r²SCAN+rVV10 single point, 7 runs (spin-polarised): from 6.2 min (28 atoms, 64 k-points, cell with vacuum) to 43 min (28 atoms, 420 k-points) on 16 vCPUs, summing to 2.2 h.", "r²SCAN+rVV10 single point, 3 runs (spin-polarised, cell with vacuum): from 11 min (56 atoms, 32 k-points) to 42 min (84 atoms, 24 k-points) on 32 vCPUs, summing to 68 min.", "r²SCAN+rVV10 single point, unfinished (14 atoms, 760 k-points, spin-polarised): 5.0 h on 16 vCPUs (Intel Xeon).", "r²SCAN+rVV10 single point, with its SCF unconverged, 2 runs (28 atoms, 456 k-points, spin-polarised): 1.8 to 3.9 h each on 32 vCPUs (AMD EPYC).", "r²SCAN+rVV10 single point, out of memory (28 atoms, 456 k-points, spin-polarised): 2 s on 32 vCPUs (Intel Xeon).", "r²SCAN+rVV10 relaxation in a fixed cell, unfinished (84 atoms, 15 k-points, spin-polarised, cell with vacuum): 8.9 h on 32 vCPUs (Intel Xeon).", "Together these used 679 vCPU-hours.", "These runs were for 7 cuts of its faces together."]}}